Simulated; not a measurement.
{"formula": "La4InSbS9", "space_group": "P4_12_12", "property": "a calculation that gave no result", "of": "an insulator's band gap by Slater's half-occupation idea, a semilocal stand-in for GW", "method": {"name": "the DFT-1/2 method, starting from the crystal as relaxed in r²SCAN", "program": "VASP 6.6.1", "in_general": "Ferreira, Marques and Teles's method (2008) adds to PBEsol the change in an atom's potential on losing half an electron, cut off to give the widest gap. It is self-consistent, without spin–orbit coupling. Against Tran and Blaha's measured gaps (2017), ours average 0.3 eV too wide for 32 semiconductors (at worst 1.0), and too narrow for five wide-gap oxides (0.5), seven wide-gap halides (1.0), and copper(I) oxide and halides (0.9). Quantum ESPRESSO 7.5's atomic code gives that change in the potential, and VASP the levels. Our own scripts trim the change, add it to the PAW data, choose the shells and radii, and find the band edges."}, "notes": ["Its times may leave out other runs that it had begun."], "structure": {"cell": {"a": 10.36, "c": 28.413}, "sites": [["La", "8b", 0.0007, 0.2333, 0.1991], ["La", "8b", 0.0101, 0.351, 0.0517], ["La", "8b", 0.0566, 0.7279, 0.9072], ["La", "8b", 0.06, 0.2748, 0.9105], ["In", "8b", 0.0122, 0.7966, 0.0468], ["Sb", "8b", 0.0085, 0.1346, 0.6935], ["S", "4a", 0.1813, 0.1813, 0], ["S", "4a", 0.8095, 0.8095, 0], ["S", "8b", 0.0033, 0.6049, 0.0981], ["S", "8b", 0.0001, 0.4967, 0.717], ["S", "8b", 0.0049, 0.983, 0.103], ["S", "8b", 0.0108, 0.1727, 0.7877], ["S", "8b", 0.0194, 0.8134, 0.8001], ["S", "8b", 0.1744, 0.7017, 0.626], ["S", "8b", 0.1869, 0.2991, 0.1273], ["S", "8b", 0.1941, 0.7982, 0.5049]], "relaxed_in": "r²SCAN", "starting_structure": "a measured one from the Crystallography Open Database"}, "notes_on_the_results": {"notes": ["It was stopped before it finished."]}, "run_times": {"this_calculation": ["VASP, PBEsol-1/2 ground state and band-edge search, with the coarser runs that choose the correction, unfinished (120 atoms, 9 k-points): 20 h on 60 vCPUs (AMD EPYC)."]}}